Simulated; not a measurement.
{"formula": "Ni2Pt6Au", "space_group": "C2/m", "property": "electric field gradients and quadrupole couplings", "method": {"name": "r²SCAN", "program": "our DFT code", "known_error": "These runs use our DFT code's usual PAW data, as the ground state did."}, "notes": ["The gradients are for atoms at rest. Vzz is the tensor's principal value of largest size. A coupling is the size of eQVzz/h, for the isotope's tabulated quadrupole moment Q (Stone, IAEA, INDC(NDS)-0833, 2021). A site's number counts its element's sites in the structure's order.", "Spin–orbit coupling is left out, which can move the gradients at and beside Pt and Au. In our tests it moved some heavy elements' by next to nothing, and Bi's in Bi₂Se₃ by over half.", "The gradients are those of the magnetic state, whose order, uneven filling of the orbitals or slight distortion can give a site a gradient or an asymmetry that the structure's symmetry forbids. Where it makes a site's atoms differ, the largest is given. An NQR line leaves out the hyperfine field of that order, which would split it.", "The remaining notes are on the crystal's structure and ground state.", "r²SCAN can give a metal moments that are too large, or that the real one lacks, and can choose the wrong order."], "caution": "Some of these results are doubtful; see the notes after them.", "structure": {"cell": {"a": 13.68, "b": 2.753, "c": 9.349, "beta": 130.73}, "sites": [["Ni", "4i", 0.3319, 0, 0.6605], ["Pt", "4i", 0.0278, 0, 0.7328], ["Pt", "4i", 0.2961, 0, 0.9241], ["Pt", "4i", 0.3578, 0, 0.4073], ["Au", "2a", 0, 0, 0]], "relaxed_in": "r²SCAN", "starting_structure": "a calculated one from the Alexandria database"}, "values": {"sites": {"Ni": {"Vzz_1e21_V_per_m2": -0.58, "asymmetry": 0.07, "isotope": "61Ni", "quadrupole_coupling_size_MHz": 2.29, "highest_NQR_line_MHz": 1.14}, "Pt1": {"Vzz_1e21_V_per_m2": -1.92, "asymmetry": 0.41}, "Pt2": {"Vzz_1e21_V_per_m2": -4.23, "asymmetry": 0.49}, "Pt3": {"Vzz_1e21_V_per_m2": 6.56, "asymmetry": 0.08}, "Au": {"Vzz_1e21_V_per_m2": -10.9, "asymmetry": 0.82, "Vzz_axis": "at 37° to its shortest bond (to Pt)", "isotope": "197Au", "quadrupole_coupling_size_MHz": 144, "highest_NQR_line_MHz": 79.7}}}, "ground_state": {"method": "r²SCAN", "program": "our DFT code", "energy_above_hull_meV_per_atom": 55, "magnetic_order": "antiferromagnetic"}, "notes_on_the_results": {"notes": ["By Löwdin's projections in our DFT code, Au's d orbitals hold 9.71 electrons, and dxy + dx²−y² − (dxz + dyz)/2 − dz² is +0.03, with z along the axis of Vzz. These counts move charge from anions to cations, so they compare only between sites with like neighbours, and to about 0.03 electron. A positive imbalance makes Vzz more positive, but uneven p orbitals, which aren't counted, often outweigh it.", "The gradient at Pt1, Pt2 and Pt3 is what is left of large parts that cancel.", "The gradient at Au is less sure than the known error says. Those of linear gold(I) were 11 to 38% too small, and those of square-planar gold(III) up to 1.9 mm/s off, most of all where the measured one is near zero.", "The gradient at Ni is less sure than the known error says. In our repeats of gradients over 0.3 × 10²¹ V/m² that passed our other checks, our DFT code's and VASP's sizes differed by over a quarter at 17 of 48 sites of Ni, against 4% of the sites of most other elements.", "At Ni, Pt1, Pt2 and Pt3, a coarser mesh of k-points may change the gradient by up to a quarter, or by 0.04 × 10²¹ V/m² where it is small.", "We haven't compared a gradient at Pt1, Pt2 and Pt3 with measurement, so the known error doesn't cover it.", "Where the asymmetry is near 1, Vzz's sign and axis say little."]}, "run_times": {"this_property": ["Our DFT code, r²SCAN single point with electric field gradients (18 atoms, 768 k-points, spin-polarised): 1.9 min on 16 vCPUs (Intel Xeon).", "Our DFT code, r²SCAN single point with electric field gradients on a coarser k-mesh as a check (18 atoms, 360 k-points, spin-polarised): 3.0 min on 16 vCPUs (Intel Xeon).", "Our DFT code, r²SCAN single point (18 atoms, 384 k-points, spin-polarised): 63 s on 16 vCPUs (AMD EPYC).", "Together these used 96 vCPU-minutes."]}}